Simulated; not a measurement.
{"film": "amorphous In–Ga oxide (In:Ga = 2:1)", "defect": "an oxygen vacancy", "method": "Plane-wave PAW DFT in VASP 6.6.1, with the potentials In_d, Ga_d_GW, Zn, O and H, at 450 eV, in a periodic amorphous cell of about 72 metal atoms, made self-consistent at the one k-point (¼, ¼, ¼). Each run begins with a rough one in PBEsol, which in a charged cell gives a BRMIX warning, as it starts from neutral atoms. Every run is a single point at a structure that r²SCAN relaxed in our DFT code, in a cell that a learned potential had quenched. A defect's structure is a minimum from a search about one site. It needn't be the lowest there, nor its charge the stable one. The cell has one defect for about 100 O, and a uniform background cancels any charge. Its O are matched to the perfect film's by the least movement, which also names any vacant site, and a distance from the defect is from the nearest of that site and its H. r²SCAN and LAK are meta-GGAs, and HSE06 is a screened hybrid. A quadrupole coupling, as NMR sees it, is C_Q = eQV_zz/h, where V_zz is the largest principal value in size of the electric field gradient at the nucleus, with the atoms at rest and no spin. η is that tensor's asymmetry, from 0 to 1, and near 1 the sign of C_Q means little. Q is 2.85783 for ²H, −25.58 for ¹⁷O, 772 for ¹¹⁵In, 107 for ⁷¹Ga and 122 for ⁶⁷Zn, in mb (Pyykkö, Mol. Phys. 116, 1328, 2018), the last good to 8%. The cores are frozen, so their polarisation is left out. The atoms described are any H, any hydroxyl's O, the nearest metal to any H on metal and, where electrons are trapped, the nearby metal or pair of metals whose spheres gain most s electrons in r²SCAN. Beside an H, those must also match the metals that hold the electrons in our DFT code. If that leaves no O or no metal, the most changed one is added, which is that within 4 Å whose 1s level the defect moves most, up or down. In, Ga and Zn count as bonded to O within 2.65, 2.35 and 2.5 Å, and to H within 2.45, 2.2 and 2.25, and H to O within 1.3.", "film's_making": "The film is modelled by 8 cubic, periodic and stoichiometric cells of 180 atoms, with no surface and no hydrogen of their own. A learned potential cooled each from a melt, at 10 K/ps from 1,900 to 700 K, at no pressure. r²SCAN relaxed the cells to zero pressure, though a cube keeps a shear stress of about 1 GPa, and aged them: it put a vacancy (neutral, and +2) or a proton at each O, or a hydride beside each metal atom, relaxed, undid that and relaxed again, and kept any form that was over 0.04 eV lower with no O–O or metal–metal bond. A wider search can still find lower ones. A sputtered or ALD film isn't made so, and its structure may differ.", "known_errors": "Against PySCF's r²SCAN with all electrons in 11 small molecules, the gradients at In, Ga and Zn were on average 10 to 12% too small with the usual potentials, and 2 to 4% with semicore ones, which free the next s and p shells. With either they were about 4% too small at O, and 3% too large at H. In four cells of amorphous InGaZnO₄, semicore potentials raised In's by 10%, Ga's by 9% and Zn's by 4%. No value here is corrected for that. In five defects' cells with the usual potentials, a cutoff of 600 eV or four k-points moved an element's in r²SCAN by under 1% on average. No larger cell was tried, and no second code has repeated a film.", "lab_check": "Against seven measured couplings of Zn, Ga and O in crystalline oxides and hydroxides, r²SCAN's median miss was 20%, which misses our bar of 15%, LAK's 20% and HSE06's 18%. r²SCAN's were 20 to 26% too small at three Ga, 43% at the one Zn, and up to 17% too large at three O. With semicore potentials, which we tried afterwards, its median miss was 18%. We found none at In or H, or in a film.", "series": "Quadrupole couplings: oxygen vacancies in amorphous In–Ga oxide (In:Ga = 2:1)", "cell": {"name": "cell 2, site 104", "atoms_with_no_defect": "In48 Ga24 O108", "side_Å": 13.15, "film's_density_g/cm³": 6.44}, "charge": "+2", "metals_about_the_vacant_site_in_the_perfect_film": "InGa2", "atoms_within_4_Å_of_the_defect_or_described_below,_by_their_numbers_in_this_cell,_xyz_in_Å": "the vacant site: 0.00 0.00 0.00; O 88: 0.01 1.83 0.08; Ga 54: -1.08 1.14 1.44; In 13: -0.91 -1.98 -1.10; Ga 49: 1.54 1.75 -1.13; O 141: 0.60 0.66 2.51; O 157: -0.51 -2.61 1.07; O 158: 2.35 0.12 -1.67; O 110: -2.67 -1.28 -0.39; O 147: 0.18 1.64 -2.54; O 118: 1.09 -2.55 -1.23; O 94: -1.93 -0.28 2.33; O 93: -2.64 1.82 0.34; In 9: -1.43 2.61 -1.33; In 37: 1.58 -2.76 0.79; O 86: -0.66 -1.10 -3.08; In 19: 2.34 1.82 1.93; In 39: 0.24 -1.16 3.40; In 25: 1.16 -0.07 -3.48; O 155: 2.80 2.38 0.07; O 115: -2.65 1.07 -2.45; In 47: -3.86 0.38 -0.80; O 89: -1.46 2.42 2.79", "nuclei": [{"nucleus": "¹⁷O of atom 89", "is": "the most changed O within 4 Å", "neighbours_(and_how_many_O_each_metal_has)": "Ga at 1.90 Å (5 O), Ga at 1.91 Å (4 O), In at 2.25 Å (6 O), In at 2.43 Å (6 O)", "from_the_defect_Å": 3.97, "in_the_perfect_film": "Ga at 2.03 Å (6 O), Ga at 2.03 Å (5 O), In at 2.21 Å (6 O), In at 2.21 Å (6 O)", "moved_from_there_Å": 0.12, "in_the_perfect_film_in_r²SCAN": {"C_Q_MHz": -2.94, "η": 0.91}, "C_Q_MHz": {"r²SCAN": 3.32, "LAK": 3.12, "HSE06": 3.42}, "η": {"r²SCAN": 0.93, "LAK": 0.98, "HSE06": 0.89}}, {"nucleus": "¹¹⁵In of atom 13", "is": "the most changed metal within 4 Å", "neighbours": "O at 2.02, 2.09, 2.10, 2.19 and 2.29 Å; nearest metal In at 3.22 Å", "from_the_defect_Å": 2.44, "in_the_perfect_film": "O at 2.08, 2.14, 2.15, 2.20, 2.21 and 2.35 Å; nearest metal In at 3.14 Å", "moved_from_there_Å": 0.3, "in_the_perfect_film_in_r²SCAN": {"C_Q_MHz": 196, "η": 0.85}, "C_Q_MHz": {"r²SCAN": -310, "LAK": -307, "HSE06": -330}, "η": {"r²SCAN": 0.51, "LAK": 0.5, "HSE06": 0.51}}], "other_atoms_within_4_Å": {"columns": "the atom (and its neighbours), its distance from the defect in Å, C_Q in MHz in the perfect film in r²SCAN, the same here in r²SCAN, LAK and HSE06, and η here in r²SCAN", "rows": ["O 88 (InGa2, was InGa3) 1.83 -2.47 -3.95 -3.72 4.14 0.98", "Ga 54 (5 O, was 6 O) 2.13 17.4 -16.9 -17.1 -17.8 0.21", "Ga 49 (5 O) 2.59 -15.4 -20.8 -20.9 -21.5 0.51", "O 141 (In3Ga) 2.66 -3.42 -2.78 -2.49 -3.01 0.81", "O 157 (In2Ga, was In3Ga) 2.87 -3.42 -3.45 -3.33 -3.56 0.89", "O 158 (InGa2) 2.89 -4.50 -4.47 -4.19 4.68 0.98", "O 110 (In3) 2.98 4.20 4.57 4.15 4.87 0.91", "O 147 (In2Ga2) 3.03 3.27 2.00 1.87 2.06 0.24", "O 118 (In3) 3.03 2.32 2.46 2.29 2.57 0.79", "O 94 (In3Ga) 3.04 -1.28 -2.32 -2.24 -2.39 0.94", "O 93 (In3Ga) 3.22 -1.96 -2.08 -2.00 -2.14 0.66", "In 9 (6 O) 3.26 241 224 220 236 0.34", "In 37 (5 O) 3.28 250 223 220 236 0.43", "O 86 (In3Ga) 3.33 1.36 1.45 1.32 1.55 0.29", "In 19 (5 O) 3.54 160 213 210 223 0.48", "In 39 (5 O, was 6 O) 3.60 -352 -357 -355 -377 0.57", "In 25 (5 O, was 6 O) 3.67 257 303 301 316 0.69", "O 155 (In2Ga) 3.67 5.76 4.34 3.90 4.64 0.25", "O 115 (In3Ga) 3.76 -1.64 -1.89 -1.79 -1.99 0.49", "In 47 (6 O) 3.96 116 108 107 113 0.91"]}, "run_times": ["r²SCAN ground state, with core levels and field gradients, in VASP, 2 runs (179 to 180 atoms): 943 to 988 s each on 16 vCPUs (AMD EPYC, Intel Xeon).", "LAK ground state, with core levels and field gradients, in VASP (179 atoms): 1,067 s on 16 vCPUs (AMD EPYC).", "HSE06 ground state, with core levels and field gradients, in VASP (179 atoms): 3,110 s on 16 vCPUs (AMD EPYC)."]}